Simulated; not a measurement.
{"formula": "BaPd5Ag7", "space_group": "Imm2", "property": "electric field gradients and quadrupole couplings", "method": {"name": "r²SCAN", "program": "our DFT code", "known_error": "In our tests on 74 crystals, 83 quadrupole couplings of various elements lay typically 10% from the measured ones, and within 25% four times in five, though small ones can be far off."}, "notes": ["The gradients are for atoms at rest. Vzz is the tensor's principal value of largest size. A coupling is the size of eQVzz/h, for the isotope's tabulated quadrupole moment Q (Stone, IAEA, INDC(NDS)-0833, 2021). A site's number counts its element's sites in the structure's order."], "caution": "Some of these results are doubtful; see the notes after them.", "structure": {"cell": {"a": 5.433, "b": 9.408, "c": 9.387}, "sites": [["Ba", "2a", 0, 0, 0], ["Pd", "2b", 0, 0.5, 0.2783], ["Pd", "8e", 0.2498, 0.2492, 0.757], ["Ag", "2a", 0, 0, 0.3558], ["Ag", "2a", 0, 0, 0.6539], ["Ag", "2b", 0, 0.5, 0.7354], ["Ag", "4d", 0, 0.2748, 0.5063], ["Ag", "4d", 0, 0.3534, 0.0094]], "relaxed_in": "r²SCAN", "starting_structure": "a calculated one from the Alexandria database"}, "values": {"sites": {"Ba": {"Vzz_1e21_V_per_m2": 0.32, "asymmetry": 0.76, "Vzz_axis": "along b (towards a neighbouring Ag)", "isotope": "137Ba", "quadrupole_coupling_size_MHz": 1.82, "highest_NQR_line_MHz": 0.995}, "Pd1": {"Vzz_1e21_V_per_m2": -4.54, "asymmetry": 0.2, "isotope": "105Pd", "quadrupole_coupling_size_MHz": 72.4, "highest_NQR_line_MHz": 21.5}, "Pd2": {"Vzz_1e21_V_per_m2": 5.42, "asymmetry": 0.68, "isotope": "105Pd", "quadrupole_coupling_size_MHz": 86.5, "highest_NQR_line_MHz": 24.1}, "Ag1": {"Vzz_1e21_V_per_m2": 7.18, "asymmetry": 0.78}, "Ag2": {"Vzz_1e21_V_per_m2": 7.66, "asymmetry": 0.36}, "Ag3": {"Vzz_1e21_V_per_m2": -9.46, "asymmetry": 0.31}, "Ag4": {"Vzz_1e21_V_per_m2": -9.51, "asymmetry": 0.16}, "Ag5": {"Vzz_1e21_V_per_m2": -6.98, "asymmetry": 0.87}}}, "ground_state": {"method": "r²SCAN", "program": "our DFT code", "energy_above_hull_meV_per_atom": 25, "magnetic_order": "none"}, "notes_on_the_results": {"notes": ["The gradient at Pd1 and Pd2 is what is left of large parts that cancel. In our repeats of gradients over 0.3 × 10²¹ V/m² that passed our other checks, our DFT code's and VASP's sizes differed by over a quarter at 3 of 36 sites of Pd and 12 of 55 of Pt.", "At Pd1, Pd2, Ag1, Ag2, Ag3, Ag4 and Ag5, a coarser mesh of k-points may change the gradient by up to a quarter, or by 0.04 × 10²¹ V/m² where it is small.", "Where the asymmetry is near 1, Vzz's sign and axis say little."]}, "run_times": {"this_property": ["Our DFT code, r²SCAN single point with electric field gradients, 2 runs (13 atoms): 20 s (360 k-points) and 36 s (768 k-points) on 16 vCPUs (AMD EPYC)."]}}